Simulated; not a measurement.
{"material": "KSbO₃/KNbO₃ on KSbO₃(001)", "family": "junctions of perovskite oxides", "design": {"substrate": "KSbO3", "face": "001", "first": "KSbO3", "second": "KNbO3"}, "method": "PAW at 520 eV. Each layer is relaxed in r²SCAN as a strained bulk crystal. Its band edges are those of a dielectric-dependent hybrid, which is PBE0 with its share of exact exchange set once to the inverse of the layer's electronic permittivity in r²SCAN. r²SCAN adds the shifts from a finer k-mesh and from spin–orbit coupling. The potentials at the atoms of an r²SCAN superlattice line up the two layers, whose middles are held while the interfaces relax, and the barriers are the mean of its two interfaces'.", "check_against_measurements": {"summary": "The barrier for holes was compared with five measured junctions (Schafranek et al., 2011; Treske et al., 2015; Baniecki et al., 2017; Kim et al., 2019; Hoffmann et al., 2026), which are too few for a verdict. Two of the five are photoemission values that their authors think 0.3 and 0.4 eV too small, and two more junctions were left out since laboratories disagree. Its mean error was 0.58 eV in a value, more than the measured values' mean size of 0.34 eV, and 0.43 eV in a change between two junctions, which beats predicting no change (0.73 eV) only through one of the five. Two barriers calculated as 1.1 eV were measured as 0.16 and 0.30 eV, and one calculated as −0.54 eV as 0.15 eV. HSE06, which hadn't been chosen beforehand, did better on the same five, with 0.37 eV in a value and 0.16 eV in a change. The barrier for electrons did worse than predicting no change, with a mean error of 1.2 eV on six junctions, whose values were derived from valence offsets and gaps, or from tunnelling fits that their authors call underestimates (Kim et al., 2017 and 2019; Cho et al., 2021). Alloys and the gaps are unchecked.", "properties": {"barrier for holes": {"bar": "missed, with too few cases, an error in a change of 0.43 eV, against a bar of 0.35 and 0.73 for predicting no change, and an error in a value of 0.58 eV, against a bar of 0.17", "least_change_taken_as_resolved": "0.75 eV"}}, "failed": {"barrier for electrons": "an error in a change of 0.83 eV, against a bar of 0.13 and 0.27 for predicting no change"}}, "no_result": "A layer has next to no gap in r²SCAN, so it has no permittivity to set the hybrid by.", "run_times": ["r²SCAN relaxation of a strained layer in the DFT code, 4 runs (20 atoms): 25 to 41 s each on 16 vCPUs (AMD EPYC, Intel Xeon).", "r²SCAN bands and permittivity of a strained layer in the DFT code, with no result: 6 s on 16 vCPUs (AMD EPYC).", "r²SCAN bands and permittivity of a strained layer in the DFT code (20 atoms): 82 s on 16 vCPUs (Intel Xeon).", "r²SCAN relaxation of the superlattice (120 atoms): 461 s on 16 vCPUs (Intel Xeon)."]}